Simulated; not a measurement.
{"formula": "Li3PS4", "space_group": "Pmn2_1", "property": "Seebeck coefficient against doping and temperature", "of": {"carriers": "electrons"}, "method": {"name": "Boltzmann equation at a constant relaxation time, on r²SCAN's bands with spin–orbit coupling", "program": "The DFT code and BoltzTraP2 26.3.1", "known_error": "In our only tests with gaps over 1 eV in r²SCAN, on three oxides and TiCoSb, whose gaps reach 2.2 eV, it fell short of all 14 measured coefficients, typically by a third."}, "notes": ["BoltzTraP2 interpolated the bands from 259 k-points that symmetry leaves distinct, and misses further points near the edges by about 2 meV.", "Each mass is that of one parabolic band with as many electrons and the same conductivity or Seebeck coefficient.", "The values without an axis are for grains of all orientations side by side.", "While one sign of carrier conducts, the coefficient depends on how the relaxation time changes with energy, and not on its length. The second set of values has scattering in proportion to the density of states, which in doped crystals missed measurements by more, nearly always falling short, and sometimes had the wrong sign.", "The highest power factor is sought among the dopings of 10¹⁷ to 10²¹ per cm³ that give the coefficient the carriers' own sign, and leave the Fermi level within 0.5 eV of the gap.", "Doping only moves the Fermi level in the static crystal's bands, which is crude at 10²¹ per cm³. Phonon drag and polarons are left out, and whether the crystal can be so doped or so heated isn't calculated.", "The remaining notes are on the crystal's structure and ground state.", "The gap in r²SCAN is typically 20 to 30% too narrow, by our tests."], "values": {"net_doping_per_cm3": [1e+18, 1e+19, 1e+20, 1e+21], "seebeck_coefficient_microvolt_per_K": {"300 K": [-594, -396, -210, -65], "600 K": [-686, -488, -293, -111], "900 K": [-728, -530, -333, -141]}, "seebeck_coefficient_with_scattering_by_density_of_states_microvolt_per_K": {"300 K": [-530, -333, -149, -53], "600 K": [-634, -436, -244, -89], "900 K": [-688, -490, -295, -116]}, "seebeck_coefficient_by_axis_microvolt_per_K": {"a": {"300 K": [-594, -397, -210, -64], "600 K": [-684, -486, -290, -107], "900 K": [-723, -524, -327, -133]}, "b": {"300 K": [-562, -364, -174, -43], "600 K": [-646, -448, -253, -84], "900 K": [-693, -495, -299, -116]}, "c": {"300 K": [-696, -498, -301, -84], "600 K": [-747, -548, -348, -140], "900 K": [-774, -576, -376, -174]}}, "conductivity_over_relaxation_time_1e18_per_ohm_m_s": {"300 K": [0.027, 0.27, 2.6, 23], "600 K": [0.024, 0.24, 2.4, 21], "900 K": [0.022, 0.22, 2.1, 19]}, "conductivity_over_relaxation_time_by_axis_1e18_per_ohm_m_s": {"a": {"300 K": [0.052, 0.52, 5.0, 43], "600 K": [0.045, 0.45, 4.5, 39], "900 K": [0.04, 0.4, 4.0, 35]}, "b": {"300 K": [0.023, 0.23, 2.1, 10], "600 K": [0.015, 0.15, 1.4, 9.3], "900 K": [0.011, 0.11, 1.1, 8.2]}, "c": {"300 K": [0.0069, 0.07, 0.83, 15], "600 K": [0.012, 0.12, 1.2, 15], "900 K": [0.014, 0.14, 1.4, 15]}}, "fermi_level_above_the_conduction_band_bottom_eV": {"300 K": [-0.12, -0.05, 0.02, 0.14], "600 K": [-0.29, -0.17, -0.04, 0.13], "900 K": [-0.48, -0.3, -0.12, 0.1]}, "conductivity_mass_in_electron_masses": {"300 K": [1.0, 1.0, 1.1, 1.2], "600 K": [1.2, 1.2, 1.2, 1.3], "900 K": [1.3, 1.3, 1.3, 1.4]}, "seebeck_mass_in_electron_masses": {"300 K": [2.2, 2.2, 2.3, 2.2], "600 K": [2.2, 2.2, 2.2, 2.0], "900 K": [2.1, 2.1, 2.0, 1.9]}, "highest_power_factor_over_relaxation_time_1e10_W_per_m_K2_s": {"300 K": 14, "600 K": 30, "900 K": 41}, "doping_at_that_power_factor_per_cm3": {"300 K": 3e+20, "600 K": 5e+20, "900 K": 7e+20}, "seebeck_coefficient_at_that_power_factor_microvolt_per_K": {"300 K": -129, "600 K": -163, "900 K": -175}, "gap_of_these_bands_eV": 3.17}, "structure": {"cell": {"a": 7.732, "b": 6.578, "c": 6.188}, "sites": [["Li", "2a", 0, 0.1467, 0], ["Li", "4b", 0.2435, 0.3162, 0.4904], ["P", "2a", 0, 0.8181, 0.4898], ["S", "2a", 0, 0.1117, 0.6001], ["S", "2a", 0, 0.8096, 0.1583], ["S", "4b", 0.2177, 0.6727, 0.5993]], "relaxed_in": "r²SCAN", "starting_structure": "a calculated one from the Materials Cloud three-dimensional crystals database, as copied in the data set Massive Atomic Diversity"}, "ground_state": {"method": "r²SCAN", "program": "dft", "energy_above_hull_meV_per_atom": 0, "magnetic_order": "none"}, "notes_on_the_results": {"notes": ["The bands have a gap of 3.17 eV, against a gap of 3.17 eV without spin–orbit coupling.", "Within 0.3 eV of their bottom, the conduction bands have minima at the zone-boundary point k = (0, 0.5, 0) (one valley), at the zone-boundary point k = (0, 0.5, 0.5) (one valley, in one spin–orbit branch, 0.11 eV higher) and at the zone-boundary point k = (0, 0, 0.5) (one valley, in one spin–orbit branch, 0.18 eV higher). Here k is in the reciprocal axes of the conventional cell. Valleys with a barrier of under 15 meV between them count as one. Where the coupling parts the spins, a valley that is named for a point may lie beside it."]}, "run_times": {"this_property": ["r²SCAN+SOC single point with band energies, 3 runs (16 atoms, 36 k-points): from 18 s (bands at 30 k-points) to 50 s (bands at 123 k-points) on 16 vCPUs, summing to 98 s.", "BoltzTraP2, band interpolation and Boltzmann transport (16 atoms, 26 bands, 259 irreducible k-points): 8 s on 4 vCPUs (AMD EPYC).", "BoltzTraP2, band interpolation and search for valleys (16 atoms, 26 bands, 259 irreducible k-points): 4 s on 4 vCPUs (AMD EPYC).", "Together these used 27 vCPU-minutes."]}}